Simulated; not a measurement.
{"formula": "Ca3Cr2O7", "space_group": "Cmc2_1", "property": "lattice thermal conductivity", "of": {"temperature_K": 300}, "method": {"name": "the phonons' Boltzmann equation with three-phonon, four-phonon and isotope scattering but none by spins, and wave-like tunnelling between branches, on forces from r²SCAN+U", "program": "The DFT code, phono3py 4.13 and FourPhonon 1.3, with our own scripts for the force constants", "known_error": "Our test against measurement left out runs that failed such a check."}, "notes": ["The crystal is taken as perfectly ordered, and any mixing of its elements on one kind of site, as in a solid solution, would usually lower the conductivity, and greatly if their masses differ widely.", "The forces are those of the antiferromagnetic state that was calculated, at 0 K. Heat that the spins carry is left out, and so is their scattering of phonons. That scattering would lower the lattice's part, above all where the spins are disordered. In our test at 300 K, MnF₂, MnO and MnTe, and NiO and Fe₂O₃ with a U, came out at 0.7 to 1.4 times their measured conductivities, but Cr₂O₃ at 3.4 times.", "An element's sites are numbered in the order in which the structure lists them.", "Wavevectors q are in the reciprocal axes of the conventional cell.", "The remaining notes are on the crystal's structure and ground state.", "r²SCAN+U can choose the wrong magnetic order, or give one to a crystal that really has none."], "caution": "Some of these results are doubtful; see the notes after them.", "structure": {"cell": {"a": 19.051, "b": 5.35, "c": 5.308}, "sites": [["Ca", "4a", 0, 0.2449, 0], ["Ca", "8b", 0.1848, 0.2392, 0.0516], ["Cr", "8b", 0.0986, 0.2518, 0.5296], ["O", "4a", 0, 0.309, 0.5359], ["O", "8b", 0.0858, 0.036, 0.2531], ["O", "8b", 0.1084, 0.4639, 0.805], ["O", "8b", 0.1964, 0.201, 0.5179]], "relaxed_in": "r²SCAN+U (U = 1 eV on Cr)", "starting_structure": "a calculated one from the Materials Project"}, "values": {"conductivity_W_per_m_K": null}, "ground_state": {"method": "r²SCAN+U", "program": "dft", "energy_above_hull_meV_per_atom": 35, "magnetic_order": "antiferromagnetic"}, "notes_on_the_results": {"notes": ["The conductivity isn't settled, since the fitted force constants miss the cubic forces by 31.6%, where the limit is 25%. That is a failure of the fit, which in a magnet or a metal can come of the electrons changing their state as the atoms move.", "The solution itself came to 3.90 W/(m K), as a mean over directions. That and the figures below may be far off, and count as no values. The force constants were fitted to the forces in 70 randomly displaced supercells, with Born charges found by perturbation theory with PBEsol+U, on the crystal as relaxed in that, with a U of 2.8 eV on Cr.", "By direction, the solution came to 3.37 W/(m K) along a, 4.03 along b and 4.30 along c.", "The heat capacity is 2.87 MJ/(m³ K). In displacements as large as classical thermal motion's, the cubic forces are 15% of the harmonic ones. The strongest bonds set that figure, which says little of a loosely held atom. Over all the modes, most of which carry little heat, the phonons' widths are on average 3.0% of their frequencies. Four-phonon collisions make 6% of the scattering of those that carry the heat.", "Half of the heat is carried by phonons below 69 cm⁻¹, and nine tenths below 264, in a spectrum that reaches 792. Half is carried by free paths of over 30 nm, in modes that hold 0.29% of the heat capacity. Half is carried by phonons that are faster than 4.2 km/s, and half by those that live longer than 8.0 ps. These medians follow whichever modes still carry the heat, so more scattering can raise them.", "By frequency, in steps of 50 cm⁻¹ from zero, the shares of the heat are 29, 46, 7, 4, 3, 3, 2 and 2%, with 4% above 400. By branch, counted from the lowest at each wavevector, the first 6 carry 25, 28, 23, 1, 1 and 1%, and the other 66 together 20%.", "These are the 8 modes with the largest shares of the heat on this mesh of 294 wavevectors, each with its number of equivalent wavevectors, its frequency, speed and lifetime, and their joint share: branch 3 at q = (1/3, 1/7, 0), ×4, 84 cm⁻¹, 7.4 km/s, 9.8 ps, 6.0%; branch 3 at q = (1/3, 0, 1/7), ×4, 83 cm⁻¹, 6.9 km/s, 8.3 ps, 4.4%; branch 1 at q = (1/3, 0, 0), ×2, 25 cm⁻¹, 4.2 km/s, 61 ps, 4.3%; branch 1 at q = (0, 0, 1/7), ×2, 41 cm⁻¹, 4.5 km/s, 27 ps, 4.0%; branch 3 at q = (0, 1/7, 0), ×2, 67 cm⁻¹, 6.9 km/s, 10 ps, 3.5%; branch 1 at q = (0, 1/7, 0), ×2, 39 cm⁻¹, 4.3 km/s, 25 ps, 3.3%; branch 2 at q = (0, 1/7, 1/7), ×4, 57 cm⁻¹, 4.4 km/s, 14 ps, 3.2%; branch 2 at q = (1/3, 0, 0), ×2, 28 cm⁻¹, 4.7 km/s, 35 ps, 3.1%. The modes nearest Γ also stand for the longer waves that the mesh misses, so their shares, and those of the lowest frequencies, depend on the mesh.", "It would be 5% higher without four-phonon scattering, the same with one isotope of each element, and the same by relaxation times, which treat every collision as resisting the flow. Tunnelling between modes gives 22% of it, or 0.84 W/(m K), which is left out of the shares of the heat above. Our own correction for the longest sound waves, which phono3py's mesh samples poorly, gives 16% of the conductivity. In grains of 100 nm, whose walls scatter every phonon, it is 2.96 W/(m K), or 76% as much. That includes 0.84 W/(m K) of tunnelling, which was calculated again with the walls' scattering added to the modes' widths. Of the heat in those grains, tunnelling aside, half is carried below 83 cm⁻¹ and nine tenths below 327, and the lowest three branches carry 66%. With tunnelling, the conductivity within such a grain is 2.45 W/(m K) along a, 3.10 along b and 3.32 along c. Tunnelling isn't calculated again for the mean values without four-phonon scattering and with one isotope of each element, but is held at 0.84 W/(m K).", "By the fitted force constants, the lowest optical mode at Γ is 116 cm⁻¹, moving the atoms mostly along c, with 46% of its kinetic energy on Ca (46% on Ca2), 27% on Cr and 27% on O (24% on O3); and the lowest mode of the waves that double the cell, at the zone-boundary point q = (1, 0, 0), is 62 cm⁻¹, moving the atoms mostly along b, with 35% of its kinetic energy on Cr, 34% on O (12% on O2 and 11% on O3) and 31% on Ca (20% on Ca1 and 11% on Ca2). A mode can be low because its atoms are heavy, so these shares needn't show which atom is held most loosely.", "A separate calculation of its harmonic spectrum, by frozen waves, found no imaginary mode at its own wavevectors.", "The remaining notes are on the crystal's structure and ground state.", "In our tests on oxides of tetravalent or pentavalent Cr, so narrow a gap in r²SCAN with a U was typically a quarter of HSE06's. So it may be several times too narrow, though the only one that we could set against measurement was too wide."]}, "run_times": {"this_property": ["Drawing of randomly displaced supercells: 3 s on 4 vCPUs (AMD EPYC).", "r²SCAN+U single point, 74 runs (spin-polarised): from 29 s (72 atoms, 6 k-points) to 8.4 min (120 atoms, 6 k-points) on 16 vCPUs, summing to 2.7 h.", "PBEsol+U single point, 4 runs (24 atoms, spin-polarised): from 11 s (24 k-points, light settings) to 93 s (36 k-points) on 4 vCPUs, summing to 3.1 min.", "PBEsol+U single point, 2 runs (24 atoms, spin-polarised): 22 s (144 k-points) and 28 s (160 k-points) on 16 vCPUs (AMD EPYC).", "PBEsol+U search for the lowest filling of the orbitals, 2 runs (24 atoms, 15 k-points, spin-polarised, light settings): 51 s to 2.0 min each on 4 vCPUs (Intel Xeon).", "PBEsol+U relaxation (24 atoms, 64 k-points, spin-polarised, 8 steps): 32 s on 16 vCPUs (AMD EPYC).", "PBEsol+U single point with band energies, 2 runs (24 atoms, 144 k-points, spin-polarised): 27 s (bands at 64 k-points) and 58 s (bands at 150 k-points) on 16 vCPUs (AMD EPYC).", "PBEsol+U DFPT permittivity and Born charges with their ground state (24 atoms, 144 k-points, further k-points of its own for the field's response, spin-polarised): 3.0 min on 16 vCPUs (AMD EPYC).", "phono3py and FourPhonon, phonon Boltzmann transport with three-phonon scattering and randomly sampled four-phonon processes, after a fit of force constants to given forces (24 atoms, 294 three-phonon q-points): 6.3 min on 16 vCPUs (AMD EPYC).", "Together these used 47 vCPU-hours."]}}